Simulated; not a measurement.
{"formula": "SrGe6N8", "space_group": "Imm2", "property": "spin–orbit splittings at the band edges", "method": {"name": "r²SCAN with spin–orbit coupling", "program": "dft", "known_error": "In our tests on 11 semiconductors with no atom heavier than tellurium, r²SCAN's split-off energies were typically 5% under the measured ones (in Carrier and Wei, arXiv:cond-mat/0403409), while its gaps are usually too narrow, and its spin splittings have had only one test against measurement (Sakano et al., arXiv:1205.3005)."}, "notes": ["The bands, and so the gap, were made self-consistent with spin–orbit coupling, with no atom moved.", "Coordinates of k are in the reciprocal axes of the conventional cell.", "The remaining notes are on the crystal's structure and ground state.", "The gap in r²SCAN is typically 20 to 30% too narrow, by our tests."], "values": {"r²SCAN_gap_without_the_coupling_eV": 3.42, "r²SCAN_gap_with_the_coupling_eV": 3.42, "valence_top_at": "zone-boundary point k = (0.5, 0.5, 0)", "conduction_bottom_at": "near k = (0, 1, 0.17)", "valence_spin_splitting_meV": 0, "valence_spin_splitting_coefficient_α_eV_Å": "under 0.05", "conduction_spin_splitting_meV": 0}, "structure": {"cell": {"a": 8.277, "b": 9.698, "c": 5.081}, "sites": [["Sr", "2a", 0, 0, 0], ["Ge", "4d", 0, 0.3754, 0.4875], ["Ge", "8e", 0.2054, 0.3406, -0.0003], ["N", "4c", 0.1989, 0, 0.5889], ["N", "4d", 0, 0.3088, 0.1457], ["N", "8e", 0.1871, 0.3096, 0.6407]], "relaxed_in": "r²SCAN", "starting_structure": "a guess, made by putting other elements into another crystal's structure, and relaxing or resizing it with learned potentials"}, "ground_state": {"method": "r²SCAN", "program": "dft", "energy_above_hull_meV_per_atom": 0, "magnetic_order": "none"}, "notes_on_the_results": {"notes": ["Without the coupling, neither edge is a threefold level that lies clear of the other bands, so no split-off energy is given.", "Spins at the valence edge: the band's two branches lie within 1 meV of each other. Near the zone-boundary point k = (0.5, 0.5, 0) they have no splitting that is linear in k, or one with a coefficient under 0.05 eV Å.", "Spins at the conduction edge: the band's two branches lie within 1 meV of each other. The edge is a valley away from the k-points at which time reversal makes them meet, so it has no linear coefficient. Of such points the band comes nearest to the edge at the zone-boundary point k = (0, 1, 0), 41 meV higher, near which its branches part by 2αk, with α of 0.05 eV Å along [0 1 0], under 0.05 along [1 0 0], and next to nothing at right angles to both."]}, "run_times": {"this_property": ["r²SCAN+SOC single point with band energies (15 atoms, 45 k-points, with a search for the band edges over many further k-points): 42 s on 16 vCPUs (AMD EPYC)."]}}